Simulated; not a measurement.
{"property": "capture of carriers at a defect's level", "host": "4H-SiC", "formula": "SiC", "space_group": "P6_3mc", "defect": "Ir on a site of Si", "symbol": "Ir_Si", "level": "(+1/0)", "lies_on": "the hexagonal site of Si", "series": ["Capture at the levels of Ir_Si in 4H-SiC", "Capture at the (+1/0) level of Ir_Si in 4H-SiC, alone and with a neighbouring defect", "Capture at the (+1/0) level of defects on a site of Si in 4H-SiC", "Capture at the (+1/0) level of Ir on a group-IV site, in several hosts"], "method": "Every value is calculated by DFT, and not measured, in our plane-wave PAW DFT code. Each is under its method's name: the screened hybrid HSE06; DD-r²SCAN, which is r²SCAN with a share of 1/ε∞ = 0.151 of unscreened exact exchange; the middle-range hybrid HISS; or plain r²SCAN, whose gap is too narrow. The cell has 160 sites, on r²SCAN's lattice, with a shifted 2×2×2 k-mesh and smooth cutoffs centred on 390 eV (HSE06 and HISS) and 570 eV (DD-r²SCAN and r²SCAN). Each charge's start came from a search of many sites, shapes and spins in r²SCAN and HSE06. HSE06 relaxed those starts. To find two states that a downhill path joins, one charge's structure is then given the other charge and relaxed. Each method relaxed both states at those spins, and followed each along the line through the minima, with closed shells kept unpolarised. Lower electronic states were searched for at both minima's structures, and not at the other points. The points take a looser SCF tolerance than the default, which moved a test's energy by under 0.2 meV. Where the carrier leaves its orbital on the defect, the difference of the two curves is extended as a straight line. Levels have Kumagai and Oba's correction (Phys. Rev. B 89, 195205), and count from that method's own band edges. The ions beyond the cell are added, as a second vibration that a point charge displaces, to the relaxation energies, Huang–Rhys factors, light, barriers and cross-sections. Cross-sections follow Alkauskas, Yan and Van de Walle (Phys. Rev. B 90, 075202), on each method's anharmonic curves. All take HSE06's electron–phonon coupling with the bands within 26 meV of the edge, uncorrected for the cell's charge, and a point charge's Sommerfeld factor at HSE06's harmonic mean mass. That analysis is by our own code. There is no spin–orbit coupling, dispersion term, vibrational entropy or narrowing of the gap by vibrations.", "lab_check": {"result": "This kind missed most of the marks that were set before it was compared with measurements. Only its levels passed. The figures are HSE06's, mostly for Si, Ge and GaN, and no gate oxide or silicon nitride was checked.", "levels": "Passed in HSE06 and DD-r²SCAN, and missed in the other two. 55 of 57 were found, and missed by 0.13 eV on average (10% of the gap), and by up to 0.67. DD-r²SCAN's missed by 0.13, HISS's by 0.18 and r²SCAN's by 0.28. Differences within a host missed by 0.14 eV, which is 90% of their mean size, though those over 0.2 eV had the right sign in 93% of pairs. The only three in oxides (Ga₂O₃ and ZnO) were all about 0.4 eV too shallow (34 to 71% of their depth). HSE06's gaps of GaN and AlN are 8% too narrow, and the other hybrids' 5 to 16% too wide. Oxides' gaps may be further off.", "relaxation_energies": "Missed. 20 were too large by 0.17 eV on average (53% of the measured mean), as an offset and not a factor, and the other hybrids' were larger still. In GaN about 0.07 eV of that comes from how the measured ones are defined. Changes within a host were good to 28%, and those over 0.1 eV had the right sign in 96% of pairs. Ten phonon energies were 37% too low, largely as they leave out the ions beyond the cell.", "light": "Missed. All 16 energies were too low, by 0.45 eV on average (17%; DD-r²SCAN's missed by 12% and HISS's by 11%) and by up to 1.3 in ZnO, though changes over 0.2 eV within a host all had the right sign. Ten widths in GaN were within 11% on average, but their order was unreliable.", "cross_sections": "Missed badly. 30 of 44 got a value. The 16 that release under three times their relaxation energy were off by a median factor of 10, and by up to 10⁵. The other 14 were off by a median factor of about 6,000, and by up to 10¹⁰ or more, nearly all too low, as were all 7 at attractive centres.", "barriers": "Missed. The cross-sections' own had a value for only 11, which missed by 0.02 eV on average, or as much as their size. Of the 16 classical barriers on the curves, 8 were under 0.1 eV, and the rest were 0.12 to 2.3 eV. So a high barrier or a small cross-section here doesn't show that the real capture is slow."}, "known_error": "A random sample, of 69 levels of 25 defects, was repeated in HSE06 in a cell about twice as large, at one k-point. In gaps over 2 eV the levels moved by 0.3% of the gap on average, the relaxation energies by 1.5% of their mean and the barriers by 5% of theirs. In narrower gaps those were 1.3%, 7% and 27%, the last mostly in a few cases. Cross-sections typically moved under twofold, but at worst by over 10⁵ (in Ge). By the later, fuller set of those repeats, about one in nine distances between the minima, and one in seven Huang–Rhys factors, moved by 10% or more. Searching 26 crossings in all coordinates changed their barriers by about 20% of their mean, and lowered 5 by over 0.1 eV. In a small cell, VASP's HSE06 repeated 172 sums of the two relaxation energies to 0.3% of their mean in the wider gaps, and to 0.5% in the narrower. In one more it ended in another electronic state, and was 55% higher. A barrier that rests on an extended curve is rough. Searching 47 defects again, with three times the random moves, found a state that was over 0.1 eV lower at 5 of their 154 stable charges (3%), all in oxides.", "definitions": "Q is the mass-weighted distance along the straight line from the higher charge's minimum (x = 0) to the lower's (x = 1). A charge's relaxation energy is its energy at the other's structure above its own minimum. Its phonon energy is from the cell's curvature along Q about that minimum, and its Huang–Rhys factor counts the phonons in its relaxation. A barrier on the curves is the least classical energy at which the two states meet, with the carrier at its band's edge. Tunnelling or a crossing off the line can make a real activation energy far lower, and a repulsive centre's field adds to it. Marcus's is (released − λ)²/4λ, for the mean relaxation energy λ, where the two are within twofold. A capture is inverted if it releases more than the final charge's relaxation energy. Light's energies are vertical ones, between the level and that band's edge. They're given where they lie in the gap and both charges keep the carrier on the defect, and don't show that it glows. A width is at half height, for a Gaussian. It takes one vibration along the line for all those in the cell, and so is narrower than they would give wherever soft and stiff ones both take part. A cross-section is for direct capture by many phonons alone, into one final structure, and is the coefficient over √(3kT/m), with the density-of-states mass. It leaves out capture through excited or hydrogen-like states, other vibrations, Auger capture and light, so a real one can be far larger. The carrier is taken to be in its band, though many oxides trap holes by themselves. A host's atom between the sites, with an empty site beside it, has sometimes just swung aside by about 1 Å, with its bonds whole. A small v is a vacancy.", "band_gap_eV": {"HSE06": 3.14, "DD-r²SCAN": 3.5, "HISS": 3.68, "r²SCAN": 2.61}, "level_above_valence_band_eV": {"HSE06": 1.77, "DD-r²SCAN": 1.9, "HISS": 2.01, "r²SCAN": 1.45}, "distance_between_the_minima_u½Å": {"HSE06": 0.7, "DD-r²SCAN": 0.61, "HISS": 0.67, "r²SCAN": 0.58}, "longest_move_of_an_atom_Å": {"HSE06": 0.08, "DD-r²SCAN": 0.08, "HISS": 0.09, "r²SCAN": 0.07}, "part_of_each_relaxation_energy_from_ions_beyond_the_cell_eV": 0.09, "states": [{"charge": 1, "net_spin_μB": 0, "structure_in_HSE06": "One Ir lies on a 4-fold site of Si, with 4 C at 1.96 to 2.00 Å.", "relaxation_energy_eV": {"HSE06": 0.3, "DD-r²SCAN": 0.31, "HISS": 0.33, "r²SCAN": 0.27}, "phonon_energy_meV": {"HSE06": 60, "DD-r²SCAN": 70, "HISS": 68, "r²SCAN": 68}, "Huang_Rhys_factor": {"HSE06": 4.3, "DD-r²SCAN": 3.9, "HISS": 4.4, "r²SCAN": 3.5}}, {"charge": 0, "net_spin_μB": 1, "structure_in_HSE06": "One Ir lies on a 4-fold site of Si, with 4 C at 1.99 to 2.06 Å.", "relaxation_energy_eV": {"HSE06": 0.3, "DD-r²SCAN": 0.31, "HISS": 0.34, "r²SCAN": 0.28}, "phonon_energy_meV": {"HSE06": 61, "DD-r²SCAN": 71, "HISS": 69, "r²SCAN": 69}, "Huang_Rhys_factor": {"HSE06": 4.3, "DD-r²SCAN": 3.9, "HISS": 4.4, "r²SCAN": 3.5}}], "electron_capture": {"reaction": "Ir_Si(+1) + e⁻ → Ir_Si(0)", "centre": "attractive", "energy_released_eV": {"HSE06": 1.37, "DD-r²SCAN": 1.6, "HISS": 1.67, "r²SCAN": 1.16}, "barrier_rests_on_an_extended_curve_in": "HSE06, DD-r²SCAN, HISS and r²SCAN", "Marcus's_barrier_eV": {"HSE06": 0.95, "DD-r²SCAN": 1.35, "HISS": 1.32, "r²SCAN": 0.7}, "emitted_light_eV": {"HSE06": 1.07, "DD-r²SCAN": 1.29, "HISS": 1.33, "r²SCAN": 0.88}, "its_width_at_0_K_eV": {"HSE06": 0.36, "DD-r²SCAN": 0.38, "HISS": 0.39, "r²SCAN": 0.36}, "absorbed_light_that_frees_the_carrier_eV": {"HSE06": 1.67, "DD-r²SCAN": 1.91, "HISS": 2.01, "r²SCAN": 1.43}, "doubts_on_the_cross_section": "In HSE06 the capture releases over three times its relaxation energy, where one vibration gives far too little, and other routes usually take over. An attractive centre often captures much faster through its hydrogen-like states.", "direct_multiphonon_cross_section_at_300_K_cm²": {"HSE06": 7.6e-19, "DD-r²SCAN": 4e-20, "HISS": 2.9e-20, "r²SCAN": 1.4e-17}, "its_range_among_the_hybrids_in_decades": 1.4, "in_HSE06": {"coupling_eV_per_u½Å": 0.065, "coupling_taken_at": "Ir_Si(0)", "Sommerfeld_factor_at_300_K": 9.5, "coefficient_at_300_K_cm³_per_s": 1.5e-11, "cross_section_cm²": {"150 K": 8.8e-19, "450 K": 1.2e-18}, "its_activation_energy_near_300_K_eV": 0.01}}, "hole_capture": {"reaction": "Ir_Si(0) + h⁺ → Ir_Si(+1)", "centre": "neutral", "energy_released_eV": {"HSE06": 1.77, "DD-r²SCAN": 1.9, "HISS": 2.01, "r²SCAN": 1.45}, "Marcus's_barrier_eV": {"HSE06": 1.79, "DD-r²SCAN": 2.06, "HISS": 2.07, "r²SCAN": 1.24}, "emitted_light_eV": {"HSE06": 1.47, "DD-r²SCAN": 1.6, "HISS": 1.67, "r²SCAN": 1.17}, "its_width_at_0_K_eV": {"HSE06": 0.36, "DD-r²SCAN": 0.38, "HISS": 0.39, "r²SCAN": 0.36}, "absorbed_light_that_frees_the_carrier_eV": {"HSE06": 2.07, "DD-r²SCAN": 2.21, "HISS": 2.35, "r²SCAN": 1.73}, "doubts_on_the_cross_section": "In HSE06 the capture releases over three times its relaxation energy, where one vibration gives far too little, and other routes usually take over.", "direct_multiphonon_cross_section_at_300_K_cm²": {"HSE06": "under 1e-24", "DD-r²SCAN": "under 1e-24", "HISS": "under 1e-24", "r²SCAN": 1e-22}, "in_HSE06": {"coupling_eV_per_u½Å": 0.0047, "coupling_taken_at": "Ir_Si(+1)", "Sommerfeld_factor_at_300_K": 1.0}}, "agreement_between_methods": {"the_level_lies": {"in the gap's upper half": "HSE06, DD-r²SCAN, HISS and r²SCAN"}, "the_lower_barrier_on_the_curves_is": {"the electron's": "HSE06, DD-r²SCAN, HISS and r²SCAN"}, "the_electron's_capture_is": {"inverted": "HSE06, DD-r²SCAN, HISS and r²SCAN"}, "the_hole's_capture_is": {"inverted": "HSE06, DD-r²SCAN, HISS and r²SCAN"}, "range_of_λ_among_the_hybrids_as_percent_of_its_mean": 11}, "atoms_in_HSE06": {"orbital_that_takes_the_carrier": "By Löwdin's projections at x = 0.5 and one k-point, which can make like atoms differ, it has 34% on Ir1 (mostly d), 23% on C4 (mostly p) and 6% on C2 (mostly p), and 4% on the half of the atoms that is furthest from the defect.", "bonds_and_near_distances_that_change_most_Å_from_+1_to_0": ["C4–Ir1 1.996 → 2.055", "C2–Si2 1.909 → 1.859", "C4–Si5 1.894 → 1.845", "Si4–C4 1.894 → 1.852", "C1–Si1 1.909 → 1.869", "C4–Si3 1.894 → 1.861"], "columns": "atom | place at x = 0, in Å from the defect's middle | move to x = 1, in Å | moments at x = 0 and 1, in μB | Bader charges likewise", "nearest_atoms": ["Ir1 | 0.00 0.00 0.00 | -0.01 0.00 0.02 | 0.00 0.40 | 0.64 0.53", "C1 | 0.00 -1.86 -0.64 | -0.01 -0.01 -0.03 | 0.00 0.04 | -2.15 -2.23", "C2 | -1.61 0.93 -0.64 | -0.02 0.00 -0.04 | 0.00 0.05 | -2.15 -2.25", "C3 | 1.61 0.93 -0.64 | 0.00 0.01 -0.01 | 0.00 0.03 | -2.15 -2.22", "C4 | 0.00 0.00 2.00 | 0.02 0.00 0.08 | 0.00 0.10 | -2.19 -2.42", "Si1 | 0.00 -1.79 -2.55 | -0.01 0.01 0.01 | 0.00 0.03 | 2.85 2.87", "Si2 | -1.55 0.89 -2.55 | 0.00 0.00 0.01 | 0.00 0.04 | 2.85 2.87", "Si3 | -1.57 0.90 2.56 | 0.03 -0.01 0.01 | 0.00 0.01 | 2.86 2.86", "Si4 | 0.00 -1.81 2.56 | 0.01 0.02 0.01 | 0.00 0.02 | 2.86 2.87", "Si5 | 1.57 0.90 2.56 | -0.01 -0.01 0.02 | 0.00 0.02 | 2.86 2.87"]}, "curves_in_HSE06": {"columns": "x | Q in u½Å | the cell's energy in eV above its own minimum, of Ir_Si(+1) | of Ir_Si(0). Brackets mark a point that the curve leaves out, as one charge's electrons are changing their state there or before it, and a dash one that wasn't obtained.", "points": ["-3.50 | -2.47 | 2.601 | –", "-2.57 | -1.81 | 1.400 | –", "-1.68 | -1.19 | 0.600 | –", "-0.81 | -0.57 | 0.140 | (0.630)", "0.00 | 0.00 | 0.000 | 0.214", "0.25 | 0.18 | 0.013 | 0.121", "0.50 | 0.35 | 0.053 | 0.054", "0.75 | 0.53 | 0.120 | 0.014", "1.00 | 0.70 | 0.213 | 0.000", "1.80 | 1.27 | 0.692 | 0.143", "2.65 | 1.86 | 1.490 | 0.604", "3.50 | 2.46 | 2.604 | 1.404", "4.38 | 3.09 | 4.094 | 2.604"]}, "host_crystal": {"primitive_cell_Å": ["3.0779 0.0000 0.0000", "-1.5390 2.6655 0.0000", "0.0000 0.0000 10.0772"], "supercell_matrix": [[0, 4, 0], [2, -1, -1], [-5, -2, 0]], "nearest_image_Å": 12.3, "means_over_directions_in_r²SCAN": {"optical_permittivity": 6.64, "static_permittivity": 10.0, "mean_longitudinal_optical_phonon_meV": 121}, "masses_of_one_band_and_valley_in_HSE06": {"electron": {"density_of_states": 0.35, "harmonic_mean": 0.34}, "hole": {"density_of_states": 1.6, "harmonic_mean": 0.68}}}, "run_times": ["HSE06 relaxation and search for lower electronic states in our DFT code, 3 runs (160 atoms): 21 to 31 s each on one H200.", "HSE06 in our DFT code: both charges' relaxations, the points of both curves, and the searches for lower electronic states (160 atoms): 185 s on one H200.", "HSE06 relaxation of the perfect supercell, and band edges in the primitive cell, in our DFT code (160 atoms): 12 s on one H200.", "HSE06 electron–phonon couplings with the band edges in our DFT code (160 atoms): 121 s on one H200.", "DD-r²SCAN in our DFT code: both charges' relaxations, the points of both curves, and the searches for lower electronic states (160 atoms): 325 s on one H200.", "DD-r²SCAN relaxation of the perfect supercell, and band edges in the primitive cell, in our DFT code (160 atoms): 17 s on one H200.", "HISS in our DFT code: both charges' relaxations, the points of both curves, and the searches for lower electronic states (160 atoms): 232 s on one H200.", "HISS relaxation of the perfect supercell, and band edges in the primitive cell, in our DFT code (160 atoms): 33 s on one H200.", "r²SCAN in our DFT code: both charges' relaxations, the points of both curves, and the searches for lower electronic states (160 atoms): 926 s on 32 vCPUs (AMD EPYC).", "r²SCAN relaxation of the perfect supercell, and band edges in the primitive cell, in our DFT code (160 atoms): 28 s on 32 vCPUs (AMD EPYC)."]}